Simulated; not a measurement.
{"formula": "KAg2AsO4", "space_group": "I-42m", "property": "band gap", "method": {"name": "HSE06, without phonons or spin–orbit coupling, but for the values that name the coupling", "program": "dft", "known_error": "In our tests on 80 compounds of Cu or Ag, HSE06 missed the measured gap by 0.35 eV on average, and was usually too narrow."}, "notes": ["Coordinates of k are in the reciprocal axes of the conventional cell."], "values": {"band_gap_eV": 1.8, "gap_type": "indirect", "valence_top_at": "zone-boundary point k = (0, 0, 1)", "conduction_bottom_at": "Γ", "least_direct_gap_eV": 2.77, "least_direct_gap_at": "Γ", "band_gap_with_spin_orbit_eV": 1.78}, "structure": {"cell": {"a": 5.936, "c": 6.942}, "sites": [["K", "2a", 0, 0, 0], ["Ag", "4d", 0, 0.5, 0.25], ["As", "2b", 0, 0, 0.5], ["O", "8i", 0.1668, 0.1668, 0.6394]], "relaxed_in": "r²SCAN", "starting_structure": "a measured one from the Crystallography Open Database"}, "ground_state": {"method": "r²SCAN", "program": "dft", "energy_above_hull_meV_per_atom": 0, "band_gap_eV": 0.66, "magnetic_order": "none"}, "notes_on_the_results": {"notes": ["The gap with spin–orbit coupling is HSE06's, less the 0.02 eV that the coupling takes from the gap in r²SCAN on this structure."]}, "run_times": {"this_property": ["HSE06 single point with band energies (8 atoms, 5×5×5 k-mesh, bands at 3 k-points): 32 s on 16 vCPUs (AMD EPYC).", "r²SCAN+SOC single point with band energies (8 atoms, 5×5×5 k-mesh, with a search for the band edges over many further k-points): 9 s on 16 vCPUs (AMD EPYC).", "Together these used 11 vCPU-minutes.", "Of these, the runs added for a study of the band edges with spin–orbit coupling (methods run: r²SCAN+SOC) used 2.4 vCPU-minutes.", "A calculation may also rest on runs that weren't added for it."]}}